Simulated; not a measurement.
{"formula": "MgCrTiS4", "space_group": "Imma", "property": "plasma frequency and Fermi velocity", "method": {"name": "r²SCAN", "program": "The DFT code and BoltzTraP2 26.3.1", "known_error": "In our tests on 28 metals, its plasma frequencies missed the measured ones by 13% in the median and were mostly too high, most of all in the magnets Fe and FeSn, at 1.7 and 2.6 times the measured."}, "notes": ["BoltzTraP2 interpolated the bands from 343 irreducible k-points. The sums over the Fermi surface are at 300 K, without spin–orbit coupling. The plasma frequency is Drude's, unscreened. All electrons are taken to have one mean free path λ, which isn't calculated. Correlations that make electrons heavier are left out.", "These are the figures of the magnetic order that is given, and can change much with that order.", "The remaining notes are on the crystal's structure and ground state.", "Without a U, r²SCAN can turn an insulating sulfide or selenide with moments into a metal, as r²SCAN did GaV₄S₈ in our tests, though most such metals had no gap in HSE06 either.", "r²SCAN can give a metal moments that are too large, or that the real one lacks, and can choose the wrong order."], "caution": "Some of these results are doubtful; see the notes after them.", "values": {"plasma_frequency_eV": 0.67, "rms_fermi_velocity_1e5_m_per_s": 1.43, "resistivity_times_mean_free_path_1e-16_ohm_m2": 172, "lowest_plasma_frequency_eV": 0.45, "highest_plasma_frequency_eV": 0.92, "resistivity_times_mean_free_path_along_best_axis_1e-16_ohm_m2": 102, "resistivity_times_mean_free_path_along_worst_axis_1e-16_ohm_m2": 309, "spin_polarisation_of_current_percent": 100}, "structure": {"cell": {"a": 7.221, "b": 7.317, "c": 10.313}, "sites": [["Mg", "4e", 0, 0.25, 0.6261], ["Cr", "4a", 0, 0, 0], ["Ti", "4c", 0.25, 0.25, 0.25], ["S", "8h", 0, 0.0175, 0.2363], ["S", "8i", 0.2245, 0.25, 0.0089]], "relaxed_in": "r²SCAN", "starting_structure": "a calculated one from the Materials Project"}, "ground_state": {"method": "r²SCAN", "program": "dft", "energy_above_hull_meV_per_atom": 48, "magnetic_order": "ferromagnetic"}, "notes_on_the_results": {"notes": ["The plasma frequency is 0.92 eV along a, 0.52 along c and 0.45 along b, with a root mean square of 0.67.", "The resistivity times λ is 102 × 10⁻¹⁶ Ω m² along a, 228 along c and 309 along b, with a harmonic mean of 172.", "The mean plasma frequency is 0.67 eV for the majority spin and 0.00 eV for the minority spin, which add in squares. In these sums the two spins have 0.16 and 0.00 states per eV and atom. With one relaxation time, the current's spin polarisation is 100%, in favour of the majority spin.", "In this method it has few carriers, whose number rests on a slight overlap of the bands, so these figures are only rough."]}, "run_times": {"this_property": ["r²SCAN single point with band energies, 5 runs (14 atoms, 384 k-points, spin-polarised): from 26 s (bands at 58 k-points) to 53 s (bands at 320 k-points) on 16 vCPUs (AMD EPYC), summing to 3.4 min.", "BoltzTraP2, band interpolation and Boltzmann transport, 3 runs (14 atoms, 7 bands): from 2 s (58 irreducible k-points) to 2 s (343 irreducible k-points) on 4 vCPUs (AMD EPYC), summing to 6 s.", "Together these used 55 vCPU-minutes."]}}